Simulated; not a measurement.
{"formula": "Lu4B3C4", "space_group": "P-1", "property": "orbital make-up of the electronic states", "method": {"name": "r²SCAN, with Löwdin's projections of the states", "program": "our DFT code", "known_error": "In our tests on 61 crystals, our DFT code and VASP agreed within 0.05 eV on a centre and 1 point on a share nine times in ten, but another choice of orbitals often changes a share by 10 to 60% of itself, and typically moves a centre by 0.1 eV, or by 0.3 for an early metal's d and 0.7 for a metal's p."}, "notes": ["Our DFT code projects the states on free atoms' orbitals, made orthogonal by Löwdin's method, and our own script averages over energy, so counts and shares are approximate.", "A shell's centre is the mean energy of the middle 80% of its filled states, over all its element's atoms, and its marks are the means around their 10% and 90% points. Its count includes its share of the bonds, so a formally empty shell has one too.", "Energies are from the Fermi level, and states are counted down to −12 eV, or −17 for Lu 5d, B 2p and C 2p. A shell may have gaps between its marks, so its centre is a mean and needn't be a level. Weight in a distant band can pull a mark far out, and the centre too.", "Densities of states are of both spins, and are converged to about 5%, except beside narrow peaks and in dips. Those at the Fermi level are averaged over about 0.1 eV, so beside a steep edge they take in its tail.", "The rest of the states lies in shells that aren't named, such as most elements' outer s, or in no orbital, as between the atoms. Most metals' empty p shells aren't projected on, so their neighbours' counts and shares take in part of that weight.", "The d shell of Lu is wide enough to take in part of the neighbours' states, so its weight in the filled states and at the Fermi level can be too high.", "r²SCAN puts Lu's filled 4f levels too high, so their centre is too shallow.", "These states are calculated without spin–orbit coupling, which would split Lu 4f.", "The remaining notes are on the crystal's structure and ground state.", "The crystal's structure is within 0.1 Å of space group C2/m."], "structure": {"cell": {"a": 3.396, "b": 3.483, "c": 11.775, "alpha": 92.38, "beta": 98, "gamma": 90.02}, "sites": [["Lu", "2i", 0.1775, 0.9795, 0.3496], ["Lu", "2i", 0.4231, 0.5469, 0.8578], ["B", "1a", 0, 0, 0], ["B", "2i", 0.269, 0.5055, 0.5405], ["C", "2i", 0.0681, 0.9462, 0.1237], ["C", "2i", 0.3315, 0.5234, 0.6692]], "relaxed_in": "r²SCAN", "starting_structure": "a calculated one from the Materials Project"}, "values": {"filled_shells": {"Lu 5d": {"electrons_per_atom": 2.0, "centre_eV": null, "lower_mark_eV": null, "upper_mark_eV": -0.9}, "Lu 4f": {"electrons_per_atom": 14.0, "centre_eV": -4.12, "lower_mark_eV": -4.3, "upper_mark_eV": -3.9}, "B 2p": {"electrons_per_atom": 2.3, "centre_eV": null, "lower_mark_eV": null, "upper_mark_eV": -1.9}, "C 2p": {"electrons_per_atom": 3.4, "centre_eV": -3.29, "lower_mark_eV": -6.0, "upper_mark_eV": -1.2}}, "states_at_the_fermi_level_per_eV_per_atom": 0.16, "mean_states_per_eV_per_atom_in_ranges_from_the_fermi_level": {"−1.5 to 0 eV": 0.25, "−0.3 to 0 eV": 0.17, "0 to 0.3 eV": 0.19, "0 to 1.5 eV": 0.18}, "shares_at_the_fermi_level_percent": {"Lu 5d": 47, "C 2p": 29, "B 2p": 18, "Lu 4f": 1, "the rest": 4}, "states_at_the_fermi_level_per_eV_per_atom_of_its_element": {"Lu 5d": 0.21, "Lu 4f": 0.006, "B 2p": 0.11, "C 2p": 0.13}}, "ground_state": {"method": "r²SCAN", "program": "our DFT code", "energy_above_hull_meV_per_atom": 0, "magnetic_order": "none"}, "notes_on_the_results": {"notes": ["Part of Lu 5d lies far down, among the s bands, which pull its lower mark down to −11.1 eV, and can pull its centre too, which comes out at −3.89 eV, so neither is given as a value.", "Part of B 2p lies far down, among the s bands, which pull its lower mark down to −11.6 eV, and can pull its centre too, which comes out at −5.14 eV, so neither is given as a value.", "Within 1.5 eV of the Fermi level the density of states, per eV and atom and averaged over about 0.1 eV, is highest (0.37) at −1.25 eV. Within 1.5 eV of the Fermi level it is lowest (0.15) at +0.80 eV."]}, "run_times": {"this_property": ["Our DFT code, r²SCAN single point with density of states (11 atoms, 330 k-points, 2,280-point k-mesh for the density of states): 56 s on 16 vCPUs (AMD EPYC)."]}}